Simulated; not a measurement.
{"formula": "Sc2Zn3In3", "space_group": "P-6m2", "property": "plasma frequency and Fermi velocity", "method": {"name": "r²SCAN", "program": "The DFT code and BoltzTraP2 26.3.1", "known_error": "In our tests on 28 metals, its plasma frequencies missed the measured ones by 13% in the median and were mostly too high, most of all in the magnets Fe and FeSn, at 1.7 and 2.6 times the measured."}, "notes": ["BoltzTraP2 interpolated the bands from 128 irreducible k-points. The sums over the Fermi surface are at 300 K, without spin–orbit coupling. The plasma frequency is Drude's, unscreened. All electrons are taken to have one mean free path λ, which isn't calculated. Correlations that make electrons heavier are left out."], "structure": {"cell": {"a": 6.242, "c": 4.622}, "sites": [["Sc", "1a", 0, 0, 0], ["Sc", "1d", "1/3", "2/3", 0.5], ["Zn", "3j", 0.4901, 0.5099, 0], ["In", "3k", 0.8275, 0.1725, 0.5]], "relaxed_in": "r²SCAN", "starting_structure": "a calculated one from the Open Quantum Materials Database"}, "values": {"plasma_frequency_eV": 4.32, "rms_fermi_velocity_1e5_m_per_s": 6.03, "resistivity_times_mean_free_path_1e-16_ohm_m2": 17.0, "lowest_plasma_frequency_eV": 4.22, "highest_plasma_frequency_eV": 4.37, "resistivity_times_mean_free_path_along_best_axis_1e-16_ohm_m2": 15.8, "resistivity_times_mean_free_path_along_worst_axis_1e-16_ohm_m2": 17.7}, "ground_state": {"method": "r²SCAN", "program": "dft", "energy_above_hull_meV_per_atom": 92, "magnetic_order": "none"}, "notes_on_the_results": {"notes": ["The plasma frequency is 4.37 eV in the ab plane and 4.22 along c, with a root mean square of 4.32. On their own k-mesh, these sums have 0.38 states per eV and atom at the Fermi level.", "The resistivity times λ is 17.7 × 10⁻¹⁶ Ω m² in the ab plane and 15.8 along c, with a harmonic mean of 17.0."]}, "run_times": {"this_property": ["r²SCAN single point with band energies, 2 runs (8 atoms, 441 k-points): 31 s (bands at 60 k-points) and 49 s (bands at 128 k-points) on 4 vCPUs (Intel Xeon).", "r²SCAN single point with band energies (8 atoms, 441 k-points, bands at 320 k-points): 18 s on 16 vCPUs (Intel Xeon).", "BoltzTraP2, band interpolation and Boltzmann transport, 2 runs (8 atoms, 5 bands): 7 s (60 irreducible k-points) and 7 s (128 irreducible k-points) on 4 vCPUs (Intel Xeon).", "Together these used 11 vCPU-minutes."]}}